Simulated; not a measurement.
{"film": "amorphous In–Zn oxide (In:Zn = 1:2)", "defect": "an oxygen vacancy", "series": "Oxygen vacancies in amorphous In–Zn oxide (In:Zn = 1:2), from site to site", "method": "Plane-wave PAW DFT in our DFT code, at the one k-point (¼, ¼, ¼) and at the film's own fixed lattice. r²SCAN found the structures, with the middle of a smooth cutoff at 330 eV in the searches and then at 540 eV. HSE06, DD-PBE0 and HISS are single points at those structures, at 510 eV. DD-PBE0 has 1/ε∞ = 0.249 of exact exchange, by the film's calculated ε∞, and HISS is a double range-separated hybrid. An even number of electrons was relaxed without spin, and then tested for a lower magnetic state in r²SCAN, but in the hybrids only at saddles with a narrow gap. \"HSE06, relaxed\" is no single point, but has each structure converged again in HSE06. At each charge DFT relaxed starting structures about the site, and for a full shell that stayed there a learned potential proposed more. The lowest form at the site was taken, which needn't be the lowest in the cell. Where hops were searched, it then settled, step by step, into any lower minimum that it reaches with its electrons kept, either over less than 0.2 eV or, if that minimum is no hop away, by a way no higher than its lowest hop. Values are for the settled form unless they say otherwise. A vacancy lies at that O site of the perfect film which is left over when all O are matched to those by the least movement, so it can move while trapped electrons stay on some of the same metals. An ionised one often settles at another site, and its main level then includes that move. Annealing, which wasn't done, would let an ionised one find lower sites and the glass close up further about it, and so raise its levels. A formation energy has the Fermi level at the conduction edge, counts O from ½O₂ and H from ½H₂ at rest, and has Kumagai and Oba's correction for a charge's images. A level (q/q′) is the Fermi level at which those charges tie. Levels are counted from the same method's conduction edge in the perfect cell, with its atoms at rest, so a negative one is in the gap and a positive one in the band. That edge is at Γ, from a 2×2×2 mesh. Electrons that spread over more than a quarter of the atoms are the band's, and give no value. Atoms' shares and charges, lengths and harmonic wavenumbers are r²SCAN's. A free energy adds the ideal gas and three modes for each atom that comes or goes, and no other change in the film's vibrations or edges. To see whether the glass itself had relaxed, each full shell's form was undone, with any missing O put back in the best of up to 25 holes. A form one hop away wasn't, and may include such a gain. It's the end of one of the lowest few hops, and others may end lower. In, Ga and Zn count as bonded to O within 2.65, 2.35 and 2.5 Å, and to H within 2.45, 2.2 and 2.25. A bond to O is broken or made if it passes that by 0.15 Å on both sides. Coordinates are in Å from the O, the vacant site, the H or the middle of two H.", "film's_making": "The film is modelled by 7 cubic, periodic and stoichiometric cells of 156 atoms, with no surface and no hydrogen of their own. A learned potential cooled each from a melt, at 10 K/ps from 1,900 to 700 K, at no pressure. 1 more of this film's cells was dropped for beginning to crystallise. r²SCAN relaxed the cells to zero pressure, though a cube keeps a shear stress of about 1 GPa, and aged them: it put a vacancy (neutral, and +2) or a proton at each O, or a hydride beside each metal atom, relaxed, undid that and relaxed again, and kept any form that was over 0.04 eV lower with no O–O or metal–metal bond. A wider search can still find lower ones. A sputtered or ALD film isn't made so, and its structure may differ.", "known_errors": "At 34 sites r²SCAN's search was repeated with twice the effort and another seed. Of their 60 forms, 49 kept their energy within 0.05 eV. Seven came out lower, by up to 0.4 eV (about 30% of r²SCAN's gap), and four higher, by up to 0.75. Forms in five compositions were relaxed again in cells eight times as large, in r²SCAN at the lower cutoff and with no new search. Some bare vacancies then gave their electrons to the band, and fell by 0.4 to 1.5 eV (30% of r²SCAN's gap or more), so the small cell can hold forms that a film wouldn't. They were all three neutral ones whose filled level lay within 0.3 eV of the conduction edge, three of 13 from there to 0.7, and seven of nine at +1 within 0.6, but none of 13 deeper forms. With electrons kept at the defect, 39 levels moved by 0.05 eV (root mean square; 4% of that gap), and 81 formation energies by 0.06, but 20 others, in which more than five atoms move over 0.5 Å, by 0.18 (15%). At the same structures, 16 r²SCAN levels differed in VASP by 0.04 eV, and 40 formation energies by 0.07 (root mean squares; 3 and 5% of the gap). From each method's conduction edge, 29 levels lay on average 0.57 eV higher in r²SCAN than in the RPA with G₀W₀'s edge, and 0.40 higher in HSE06 (19 and 14% of G₀W₀'s gap). DD-PBE0's and HISS's differed from the RPA's by 2 and 5% of it (root mean squares), though their gaps are 17% wider. Where the ionised vacancy barely stays at its site, how far it settles depends on the search. ", "lab_check": "We found no measured thermodynamic level or formation energy of this defect in an amorphous film, so those and their trends with composition are unchecked. In crystalline ZnO, each method makes the vacancy deep, with no stable +1 charge, as is observed. Its filled level's depth there was 32% (1.0 eV) less than its absorption peak's energy in HSE06, which misses our bar of 0.8 eV, and 9 to 11% less in DD-PBE0 and HISS. With no bar set, 53 neutral vacancies' filled levels in amorphous InGaZnO₄ were compared with the mean optical depths of states in two sorts of transistor, which were put down to vacancies only by comparison with DFT. On average HSE06's were 17 and 31% too shallow, DD-PBE0's 36 and 13% too deep, and HISS's within 15%. HSE06's gap of amorphous InGaZnO₄ is 21% under measured ones, and DD-PBE0's and HISS's are 8 to 9% over.", "cell": {"atoms": "In24 Zn48 O84", "side_Å": 12.48, "film's_density_g/cm³": 6.17}, "site": "cell 5, site 74 (InZn3), an O that was chosen at random, apart from its cell's others", "that_O_in_the_perfect_film": {"its_metals_(and_how_many_O_each_has)": "Zn at 1.92 Å (4 O), Zn at 1.99 Å (4 O), Zn at 2.08 Å (5 O), In at 2.10 Å (4 O)", "Bader_charge_e": -1.29, "electron's_potential_energy_over_the_mean_at_O_eV": -0.4, "atoms_within_3.5_Å_xyz": "O 0.00 0.00 0.00; Zn 1.66 -0.66 -0.71; Zn 0.77 1.32 1.27; Zn -0.37 -1.52 1.37; In -1.62 0.18 -1.32; O 1.96 -1.62 1.08; O -1.64 -0.10 2.23; O -0.51 2.72 1.20; O -1.36 -1.56 -2.37; O 1.39 -2.39 -1.56; O -1.17 1.95 -2.31; O -3.17 0.81 -0.14; O 3.03 0.58 -1.12; In -2.35 1.85 1.59; O 1.18 0.75 3.11; O -1.00 -3.23 0.44; Zn -0.45 -3.10 -1.42"}, "cell's_gap_eV": {"r²SCAN": 0.97, "HSE06": 2.05, "DD-PBE0": 2.73, "HISS": 2.95, "HSE06, relaxed": 2.1}, "calculated_static_permittivity_in_the_correction": 14.1, "charges": [{"charge": "+2", "starting_structures": "29, of which 13 went to another place or bonding", "film's_change": {"furthest_move": "O by 2.10 Å", "move_over_0.5_Å": "10 O, 1 In and 1 Zn", "bonds_broken": "1 In–O and 7 Zn–O", "bonds_made": "4 In–O and 13 Zn–O"}, "atoms_within_3.5_Å_xyz": "Zn 1.49 -0.18 -0.67; O 1.17 -0.45 1.27; O 0.90 1.83 -0.54; Zn -0.47 -1.53 1.53; Zn 0.84 1.56 1.38; O -1.65 -0.12 2.25; O 1.30 -2.04 -1.41; O -1.37 -1.32 -2.37; O -3.11 0.71 -0.16; In -2.41 0.51 -2.08; In -2.26 1.78 1.53; Zn -0.53 -2.90 -1.42; O -1.04 -3.12 0.45; O -0.49 2.75 2.03; O 3.24 0.45 -1.11; O -1.12 2.05 -2.55", "formation_energy_eV": {"r²SCAN": 2.11, "HSE06": 2.35, "DD-PBE0": 2.97, "HISS": 3.52, "HSE06, relaxed": 2.43}, "of_which_the_images'_correction_in_r²SCAN_eV": 0.32}, {"charge": "+1", "starting_structures": "4, of which 1 gave electrons to the conduction band", "trapped_electrons": {"of_the_highest_filled_level": "Zn with 3 O has 16% (and gains 0.22 e), In with 4 O has 14% (and gains 0.29 e)", "closest_of_those_metals": "Zn–In at 2.89 Å, against 3.44 in the perfect film"}, "film's_change": {"furthest_move": "O by 1.38 Å", "move_over_0.5_Å": "2 O and 2 Zn", "bonds_broken": "2 Zn–O", "bonds_made": "1 In–O and 2 Zn–O"}, "trapped_electrons'_Kohn–Sham_level_eV": {"r²SCAN": -0.25, "HSE06": -0.76, "DD-PBE0": -1.39, "HISS": -1.26, "HSE06, relaxed": -0.83}, "formation_energy_eV": {"r²SCAN": 2.83, "HSE06": 2.87, "DD-PBE0": 3.2, "HISS": 3.63, "HSE06, relaxed": 2.92}, "of_which_the_images'_correction_in_r²SCAN_eV": 0.11}, {"charge": "0", "starting_structures": "35, of which 7 gave electrons to the conduction band", "trapped_electrons": {"of_the_highest_filled_level": "Zn with 3 O has 16% (and gains 0.39 e), In with 4 O has 15% (and gains 0.54 e)", "closest_of_those_metals": "Zn–In at 2.61 Å, against 3.44 in the perfect film"}, "film's_change": {"furthest_move": "O by 1.10 Å", "move_over_0.5_Å": "2 O and 2 Zn", "bonds_broken": "2 Zn–O", "bonds_made": "1 In–O and 2 Zn–O"}, "atoms_within_3.5_Å_xyz": "Zn 1.30 -0.50 -0.72; In -1.18 0.23 -1.11; O -0.51 1.89 0.52; Zn -0.38 -1.60 1.41; O 1.68 -1.51 1.01; O -1.60 -0.23 2.19; Zn 0.81 1.98 1.85; O 1.32 -2.34 -1.54; O 2.90 0.58 -1.04; O -1.45 -1.57 -2.32; O -3.09 0.74 -0.29; In -2.36 1.68 1.49; O -1.14 1.97 -2.39; Zn -0.51 -3.10 -1.43; O -1.04 -3.26 0.45", "trapped_electrons'_Kohn–Sham_level_eV": {"r²SCAN": -0.14, "HSE06": -0.65, "DD-PBE0": -1.28, "HISS": -1.07, "HSE06, relaxed": -0.8}, "formation_energy_eV": {"r²SCAN": 2.88, "HSE06": 2.67, "DD-PBE0": 2.69, "HISS": 3.06, "HSE06, relaxed": 2.67}}], "level_(+2/0)_from_the_conduction_edge_eV": {"r²SCAN": 0.39, "HSE06": 0.16, "DD-PBE0": -0.14, "HISS": -0.23, "HSE06, relaxed": 0.12}, "stable_charge_at_the_conduction_edge,_before_any_hop": {"r²SCAN": "+2", "HSE06": "+2", "DD-PBE0": "0", "HISS": "0", "HSE06, relaxed": "+2"}, "those_methods_agree_on_it": false, "levels_with_every_charge_at_the_chosen_site_eV": {"(+2/+1)": {"r²SCAN": 0.72, "HSE06": 0.52, "DD-PBE0": 0.22, "HISS": 0.11, "HSE06, relaxed": 0.48}, "(+1/0)": {"r²SCAN": 0.06, "HSE06": -0.2, "DD-PBE0": -0.5, "HISS": -0.56, "HSE06, relaxed": -0.25}}, "correlation_energy_U_there,_the_second_electron's_level_less_the_first's_eV": {"r²SCAN": -0.66, "HSE06": -0.73, "DD-PBE0": -0.73, "HISS": -0.67, "HSE06, relaxed": -0.73}, "repeats": [{"method": "r²SCAN in VASP 6.6.1, with its usual PAW potentials (In_d, Ga_d, Zn, O and H), at 600 eV and at the same k-point and structures. Where a filled level lies within 0.5 eV of the conduction edge, the lower of a singlet and a triplet is taken. A charged cell's PBEsol start warns of BRMIX, as it begins from neutral atoms. The gases, the alignment, the gap and the edge are VASP's own, the last two from a run at Γ alone.", "cell's_gap_eV": 0.93, "formation_energy_by_charge_eV": {"+2": 2.16, "0": 2.94}, "level_(+2/0)_from_the_conduction_edge_eV": 0.39}], "notes": ["At charge +2, the film doesn't go back once the defect is undone, but in r²SCAN stays 0.27 eV over where it began.", "At charge +1, in r²SCAN, the highest filled level lies over the conduction edge or within 0.6 eV of it, so in a larger cell the band may take its electrons.", "At charge 0, in r²SCAN, the highest filled level lies over the conduction edge or within 0.3 eV of it, so in a larger cell the band may take its electrons."], "note_on_the_runs": "A run of rough relaxations has up to four, with the time of all and the steps of the longest.", "run_times": ["rough r²SCAN relaxations of a search, in our DFT code, 32 runs (155 to 156 atoms): 45 to 493 s each on 8 vCPUs (AMD EPYC).", "relaxations with a learned potential, and not DFT, 2 runs (155 atoms): 5 to 6 s each on one shared H100.", "rough r²SCAN relaxations of a search, in our DFT code, 11 runs (155 to 156 atoms): 101 to 579 s each on 4 vCPUs (AMD EPYC, Intel Xeon).", "r²SCAN relaxation and single point, in our DFT code, 4 runs (155 to 156 atoms): 126 to 310 s each on 8 vCPUs (AMD EPYC, Intel Xeon).", "single points in HSE06, DD-PBE0, HISS, with the search for lower states, in our DFT code, 2 runs (155 atoms): 705 to 953 s each on 16 vCPUs (AMD EPYC, Intel Xeon).", "HSE06 relaxation and single point, in our DFT code, 2 runs (155 atoms): 298 to 510 s each on 16 vCPUs (AMD EPYC).", "single points in HSE06, DD-PBE0, HISS, with the search for lower states, in our DFT code (155 atoms): 136 s on one H100.", "HSE06 relaxation and single point, in our DFT code (155 atoms): 58 s on one H100.", "the molecule O₂ in each method, in our DFT code (2 atoms): 65 s on one H200.", "r²SCAN force constants by finite differences, in our DFT code (156 atoms): 160 s on 8 vCPUs (AMD EPYC).", "r²SCAN relaxation and single point, in our DFT code (156 atoms): 11 s on one H200.", "single points in HSE06, DD-PBE0, HISS, with the search for lower states, in our DFT code (156 atoms): 35 s on one H200.", "HSE06 relaxation and single point, in our DFT code (156 atoms): 19 s on one H200.", "single points in r²SCAN, HSE06, DD-PBE0, HISS, with the search for lower states, in our DFT code (156 atoms): 94 s on one H200.", "single points in HSE06, with the search for lower states, in our DFT code (156 atoms): 32 s on one H200."]}